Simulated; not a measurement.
{"formula": "OsB2", "space_group": "P6_3/mmc", "property": "electron–phonon coupling and superconductivity", "method": {"name": "Harmonic phonons and their coupling to the electrons by linear response in r²SCAN, without spin–orbit coupling, and then the isotropic Eliashberg equations, with an assumed μ* of 0.13, the conventional value (arXiv:cond-mat/9604124), which we take at the phonons' root mean square energy", "program": "dft", "known_error": "In our tests on 39 superconductors it gave 0.3 to 5.5 times the measured transition temperature, and typically 1.3 times, on 20 its λ was typically 1.5 times the value inferred from experiment, and a few metals that hardly superconduct, or don't, got transitions of up to 12 K."}, "notes": ["The mesh of phonons stands for a supercell 12 Å wide. The electrons' smearing of 0.4 eV, with which the phonons were calculated, can hide a weak charge-density wave. For the sums over the Fermi surface, the phonons and their coupling were interpolated onto a much denser mesh.", "Spin–orbit coupling is left out, which may matter with Os.", "Our own script gets the gap at 0 K, which is Δ and not 2Δ, from the isotropic transition by Mitrović's fit, the coherence length from that gap, and the penetration depth from λ and the plasma energy, as means over directions for a crystal without defects."], "structure": {"cell": {"a": 2.931, "c": 7.29}, "sites": [["Os", "2c", "1/3", "2/3", 0.25], ["B", "4f", "1/3", "2/3", 0.5531]], "relaxed_in": "r²SCAN", "starting_structure": "a calculated one from the Materials Cloud three-dimensional crystals database, as copied in the data set Massive Atomic Diversity"}, "values": {"electron_phonon_coupling_lambda": 0.65, "lambda_by_the_element_that_moves": {"Os": 0.53, "B": 0.12}, "three_lowest_branches_share_of_lambda_percent": 64, "most_strongly_coupled_share_of_the_zone_that_gives_half_of_lambda_percent": 31, "superconducting_temperature_K": 4.7, "superconducting_temperature_at_other_mu_star_K": {"0.10": 6.6, "0.16": 3.3}, "superconducting_temperature_anisotropic_K": 6.8, "superconducting_temperature_by_mcmillans_formula_K": 5.4, "superconducting_temperature_by_allen_and_dynes_formula_K": 5.6, "superconducting_gap_meV": 0.73, "gap_spread_percent": 86, "london_penetration_depth_nm": 67, "coherence_length_nm": 70, "sommerfeld_coefficient_with_phonon_enhancement_mJ_per_K2_per_mol_of_formula_units": 3.6, "states_of_both_spins_at_fermi_level_per_eV_per_atom": 0.31, "plasma_energy_eV": 3.8, "root_mean_square_fermi_speed_1e6_m_per_s": 0.4, "coupling_weighted_logarithmic_mean_phonon_energy_meV": 22, "coupling_weighted_root_mean_square_phonon_energy_meV": 36, "lambda_times_mean_square_phonon_energy_meV2": 860, "phonon_energy_below_which_half_of_lambda_lies_meV": 17, "highest_phonon_energy_meV": 93}, "measured": ["Measured on OsB2 (Pmmn): Sommerfeld coefficient 0.65 mJ/(K² mol of atoms) (below 10 K, by heat capacity, on a single crystal).", "Measured on OsB2 (Pmmn): electron–phonon coupling constant 0.5 (by McMillan's formula, inverted McMillan formula).", "Measured on OsB2 (Pmmn): superconducting temperature 2.1 K (by heat capacity, on a single crystal)."], "ground_state": {"method": "r²SCAN", "program": "dft", "energy_above_hull_meV_per_atom": 13, "magnetic_order": "none"}, "notes_on_the_results": {"notes": ["The anisotropic transition temperature is from equations that let the gap vary over the Fermi surface, and follow the density of states away from the Fermi level. At a quarter of that temperature, the middle 90% of the states at the Fermi level have gaps of 0.43 to 1.25 meV, a spread of 86% of their mean.", "With an eighth of the points on the mesh for the Fermi surface, λ comes out 1% lower, and the transition 0.2 K lower. The density of states on the mesh for the Fermi surface is 5% below the converged one, so λ is probably about as much too low. The figure that is given for the states at the Fermi level is the converged one, and not the mesh's. The phonons' own mesh wasn't refined.", "The remaining notes are on the crystal's structure and ground state.", "The crystal lies 13 meV per atom above another structure of this formula, a measured one (COD 1510804) in space group Pmmn."]}, "run_times": {"this_property": ["r²SCAN single point, 2 runs (6 atoms): 2 s (256 k-points) and 3 s (2,023 k-points) on 4 vCPUs (AMD EPYC).", "r²SCAN relaxation (6 atoms, 845 k-points, 6 steps): 4 s on 4 vCPUs (AMD EPYC).", "r²SCAN DFPT electron–phonon coupling with its ground state, Boltzmann resistivity and Eliashberg equations (6 atoms, 864 k-points, 32-point q-mesh, 10,976-point fine k- and q-mesh): 6.3 min on 16 vCPUs (Intel Xeon).", "Together these used 1.7 vCPU-hours."]}}